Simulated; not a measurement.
{"title": "A matched pair for the selective deposition of Co: CCTBA, with no inhibitor, on Ru(0001) and on SiO₂", "precursor": "CCTBA [dicobalt hexacarbonyl tert-butylacetylene]", "co-reactant": "H₂ [hydrogen]", "series": ["Selective deposition: CCTBA [dicobalt hexacarbonyl tert-butylacetylene], with no inhibitor, on two surfaces. The first is each member in turn, and the second is amorphous SiO₂ with 4.1 OH per nm²", "Selective deposition: each precursor, with no inhibitor, on two surfaces. The first is bare Ru(0001), and the second is amorphous SiO₂ with 4.1 OH per nm²"], "method": "Plane-wave PAW DFT, on periodic slabs. Learned potentials quenched any glass and proposed the poses and paths, and r²SCAN+rVV10 refined the lowest, so it gives the structures, bond lengths and charges. The other functionals' energies are single points on those structures, with hybrids only where the slab has a gap. A lower pose or path may exist, and only a few sorts of first reaction were searched.", "known_errors": "Such calculations failed our test of whether they predict a measured selectivity. A kinetic rule, which we fixed beforehand, turned their energies into a call of growth on one surface, on the other, or with no selectivity. It was right for 22 of 50 published cases (44%), where always saying “no selectivity” is right for 25. Of the 25 selective cases it got 6 and had 3 backwards, and it called 9 of the other 25 selective. Where all the functionals agreed it was right for 19 of 38. On 24 further cases it got 11, as does that same guess. This tests the slabs, the energies and that rule together, and says nothing of any one energy's accuracy. The simpler comparisons of rates that are given here weren't tested themselves, and neither they nor the methods' agreement should be read as a forecast of whether or where a film grows. Each surface is one small, ideal patch, which is taken to stay as it is. A rate is that of the most reactive site that was found, however scarce, so a face with few such sites can seem as reactive as one with many. Steps, grain boundaries, dirt, later reactions, the precursor's decomposition in the gas and the growth of nuclei are left out, so a ratio of first steps' rates isn't a film's selectivity. This method's transition states missed our check against measurements: r²SCAN+rVV10 put 18 of 19, mostly of small molecules on silicon and metals, lower against the gas than experiments do, and was off by 0.38 eV on average (76% of their mean size, or 3.7 decades in a rate at 250 °C), and rev-vdW-DF2 by 0.30 eV (59%). A second check judged r²SCAN+rVV10's mean errors by pass marks that we fixed beforehand. Its measurements are mostly of small molecules, and its desorptions mostly of weakly bound ones, near 200 K. The 55 free-energy barriers to desorption from metals were 22% off, mostly too high, which passes, but is no better than guessing one value for all (rev-vdW-DF2 was 30% off, mostly too low, and misses). Without Au and Ag r²SCAN+rVV10's error is 32%, which would miss. The 31 on bare oxides and graphite were 18% off, which passes (rev-vdW-DF2 was 29% off, and misses). The 20 prefactors of desorption were 1.5 decades off, mostly too high, which only just passes, but is no better than guessing one value for all. The 16 free-energy barriers to a first reaction on metals were 26% off, mostly too low, which misses (rev-vdW-DF2 was 26% off, mostly too low, and misses). The 14 free-energy barriers to a layer's decomposition on metals were 51% off, mostly too high, which misses, and is no better than guessing one value for all (rev-vdW-DF2 was 50% off, and misses). The worst was four times too high, in a perfect layer that left its fragments no free site, and 3 more layers gave no value. The 10 chances that a precursor reacts at a collision were 4.2 decades off, too high in 8, which misses, and is no better than guessing one value for all (rev-vdW-DF2 was 4.0 decades off, too high in 8, and misses). About half of those references are our estimates from the dose that saturates a face, whereas the calculation is for its best site. The 12 chances that H₂ or CH₄ reacts at a collision with a metal were 1.6 decades off, too high in 12, which passes (rev-vdW-DF2 was 1.0 decades off, too high in 10, and passes). The 43 full layers' densities were 27% off, which misses. On metals the outcome was right for 42 of 43 molecules that react on heating, and 18 of 27 that leave whole, which misses. Another 5 of its slowest cases hadn't ended. No rate was checked for a precursor of Mo, Ru or Hf, on a native oxide, or for any precursor on a layer. The SiO₂ slab isn't in its lowest form. The values here count from the slab as it was prepared, unless they say otherwise.", "definitions": "Energies are electronic ones, in eV, with no zero-point term. A binding energy, a top and a reaction energy count from the surface and the molecule apart, and are negative where they lie lower. A reaction's top is its highest saddle, or what stands in for one, and its products may lie higher still. Its barrier is that top above the whole molecule's bound state, as it's given. No barrier was searched between that state and the gas or a path's start, so the desorption barrier is taken as the binding's size. A reaction's values are those of the site where its path was followed, and its product may lie lower at another. A table of the fastest reaction's rates takes each method's own fastest at each temperature. A star marks what is bound to the surface, and ·H a molecule or ligand that has taken up a hydrogen.", "rates": {"about": "Rates are by transition-state theory, from each named method's energies on r²SCAN+rVV10's structures, with a value for each temperature. The spread is the range of the methods' logarithms. rev-vdW-DF2 and optB88-vdW are close kin, so their agreement shows little. Gases are ideal, with their translation, rigid rotation, symmetry number and spin. Calculated vibrations are r²SCAN+rVV10's harmonic ones, of the whole molecule and of the surface's light atoms that it engages. A small imaginary one counts as real, and any under 50 cm⁻¹ is raised to that. Estimated vibrations come from a rule of ours, which turns a gas's rigid motions into soft vibrations and is fitted to calculated ones, so their prefactors are only typical ones. On 919 calculated states, most of them outside that fit, it misses the free energy's thermal part by 12% on average (about 13-fold in a rate at 280 °C), and by far more with bulky ligands, so it's shifted to match a like calculated state where there is one. Every site is taken to cover 0.2 nm², to match the calculated one, to ignore its neighbours and to trap each molecule that strikes it while it's empty. Desorption follows from that by detailed balance. “At once” marks a constant over kT/h, about 10¹³ s⁻¹, where this theory fails and no spread is given. A reaction's rate is how fast an unreacted site is converted for good, if that were its only reaction. A product can fall back until its by-product leaves, or until a further step uses it up, which is assumed to take a second. Only the time that a site spends unreacted is counted, so a rate can exceed that step's. An H atom that splits off an arriving molecule on a metal is assumed not to return. The rate includes the wait for a molecule, so it can't exceed the collisions, and methods that all reach that limit may still differ on the barrier. Tunnelling, other conformers and a weakly bound molecule's free gliding are left out, so the spread isn't the whole error. These are single steps on an ideal face, and not rates of growth.", "celsius": [150, 250, 350], "pressures_Pa": {"precursor": 10, "co-reactant": 100}}, "surfaces": {"Ru(0001)": {"is": "bare Ru(0001)", "work_function_eV": {"r²SCAN+rVV10": 5.15}}, "SiO₂": {"is": "amorphous SiO₂ with 4.1 OH per nm²", "note": "This is one patch of 1.5 nm² of one glass, whose sites differ from each other and from other patches'. It has strained small rings, and hollows about 5 Å deep.", "slab's_band_edges_from_the_vacuum_eV": {"r²SCAN+rVV10": {"highest_filled": -8.15, "lowest_empty": -1.93}, "HSE06-D3(BJ)": {"highest_filled": -9.09, "lowest_empty": -1.75}}}}, "precursor_on_the_clean_surfaces": {"Ru(0001)": {"cell": "1.01 nm², 64 atoms before the gas, 3×3 k-points and 540 eV", "doubts": ["Some of these results are doubtful; see the notes after them."], "whole_molecule": {"held_by": "15 bonds between its C and the face's Ru, 6 bonds between its Co and the face's Ru and 4 bonds between its O and the face's Ru", "shortest_distances_Å": {"its C to the face's Ru": 2.08, "its Co to the face's Ru": 2.58, "its O to the face's Ru": 2.15}, "its_most_stretched_bond": "C–Co, by 35%", "bader_charge_of_the_bound_molecule_e": -2.35, "binding_energy_eV": {"r²SCAN+rVV10": -7.26, "rev-vdW-DF2": -6.34, "optB88-vdW": -5.81, "spread": "1.45 eV (20%)"}, "vibrations": "calculated", "desorption": {"log10_prefactor_per_second_at_250_C": 23.2, "log10_rate_constant_per_second": {"r²SCAN+rVV10": [-64.7, -47.8, -36.5], "rev-vdW-DF2": [-53.6, -38.9, -29.0], "optB88-vdW": [-47.4, -33.9, -24.8], "spread": [17.3, 13.9, 11.7]}}}, "fastest_reaction_by_r²SCAN+rVV10_at_250_C": {"equation": "CCTBA → C₁₂H₉Co₂O₆* + H*, by C–H scission", "sort": "scission of one of its C–H bonds", "lengths_at_its_top_Å": {"C–H, parting": 1.61}, "bader_charge_of_the_gas's_atoms_at_its_end_e": -2.62, "barrier_eV": {"r²SCAN+rVV10": 0.23, "rev-vdW-DF2": 0.22, "optB88-vdW": 0.24, "spread": "0.02 eV (9%)"}, "top_eV": {"r²SCAN+rVV10": -7.03, "rev-vdW-DF2": -6.11, "optB88-vdW": -5.57, "spread": "1.46 eV (21%)"}, "reaction_energy_eV": {"r²SCAN+rVV10": -7.82, "rev-vdW-DF2": -6.85, "optB88-vdW": -6.31, "spread": "1.51 eV (19%)"}, "vibrations": "calculated", "log10_prefactor_per_second_at_250_C": 13.6}, "log10_rate_of_the_fastest_reaction_per_site_per_second": {"r²SCAN+rVV10": [4.1, 4.1, 4.0], "rev-vdW-DF2": [4.1, 4.1, 4.0], "optB88-vdW": [4.1, 4.1, 4.0], "spread": [0.0, 0.0, 0.0]}, "other_reactions": [{"equation": "CCTBA → Co₂(CO)₅(C₆H₁₀)* + CO*", "doubts": ["Some of these results are doubtful; see the notes after them."], "r²SCAN+rVV10": {"top_eV": -6.89, "reaction_energy_eV": -7.62}, "notes_on_the_results": {"doubts": ["Another proposed path, which might be lower, came to nothing in DFT.", "In its product's settled form a further bond (Co–C) is 40% longer than in the gas, and so has all but parted.", "Its reaction energy is that of a lower form of the product, to which no way was calculated."]}}, {"equation": "CCTBA → Co₂(CO)₆* + C₆H₁₀*", "doubts": ["Some of these results are doubtful; see the notes after them."], "r²SCAN+rVV10": {"top_eV": -6.77, "reaction_energy_eV": -7.45}, "notes_on_the_results": {"doubts": ["At 250 °C its product mostly falls back.", "One of its bonds parts where no saddle was located, so its saddle is that of another stage.", "Its saddle is very loose, or another motion's.", "In its product's settled form a further bond (Co–C) is 38% longer than in the gas, and so has all but parted.", "On its path the molecule comes near its periodic image, so the values include that contact.", "Its reaction energy is that of a lower form of the product, to which no way was calculated."]}}], "notes_on_the_results": {"doubts": ["The bound molecule has a bond far longer than in the gas (C–Co, by 35%), so it's only loosely called whole."]}}, "SiO₂": {"cell": "1.45 nm², 101 atoms before the gas, 1×1 k-points and 540 eV", "whole_molecule": {"held_by": "2 hydrogen bonds between its O and the face's H", "shortest_distances_Å": {"its O to the face's H": 2.08}, "bader_charge_of_the_bound_molecule_e": 0.0, "binding_energy_eV": {"r²SCAN+rVV10": -1.11, "rev-vdW-DF2": -0.89, "optB88-vdW": -1.36, "HSE06-D3(BJ)": -1.17, "ωB97M-V": -1.16, "spread": "0.47 eV (42%)"}, "vibrations": "calculated", "desorption": {"log10_prefactor_per_second_at_250_C": 19.5, "log10_rate_constant_per_second": {"r²SCAN+rVV10": [7.7, 9.9, 11.5], "rev-vdW-DF2": [10.2, 12.0, "at once"], "optB88-vdW": [4.7, 7.5, 9.4], "HSE06-D3(BJ)": [7.0, 9.4, 11.0], "ωB97M-V": [7.1, 9.5, 11.1], "spread": [5.5, 4.5, null]}}}, "fastest_reaction_by_r²SCAN+rVV10_at_250_C": {"equation": "CCTBA → Co₂(CO)₅(C₆H₁₀)* + CO", "doubts": ["Its top is the highest structure on the lowest way through all that DFT's search calculated, and may be no true saddle.", "Some of these results are doubtful; see the notes after them."], "sort": "loss of its CO to the gas", "lengths_at_its_top_Å": {"Co–C, parting": 3.62, "Co–O, forming": 3.87}, "barrier_eV": {"r²SCAN+rVV10": 1.8, "rev-vdW-DF2": 1.57, "optB88-vdW": 1.62, "HSE06-D3(BJ)": 1.52, "ωB97M-V": 1.48, "spread": "0.32 eV (18%)"}, "top_eV": {"r²SCAN+rVV10": 0.69, "rev-vdW-DF2": 0.68, "optB88-vdW": 0.26, "HSE06-D3(BJ)": 0.36, "ωB97M-V": 0.32, "spread": "0.43 eV (62%)"}, "reaction_energy_with_the_by_product_in_the_gas_eV": {"r²SCAN+rVV10": 0.64, "rev-vdW-DF2": 0.72, "optB88-vdW": 0.42, "HSE06-D3(BJ)": 0.54, "ωB97M-V": 0.4, "spread": "0.32 eV (50%)"}, "the_same_with_the_product_settled_to_a_lower_form_which_the_rates_do_not_use_eV": {"r²SCAN+rVV10": 0.29, "rev-vdW-DF2": 0.41, "optB88-vdW": -0.07, "HSE06-D3(BJ)": 0.12, "ωB97M-V": -0.03, "spread": "0.48 eV (166%)"}, "desorption_barrier_of_the_by_product_eV": {"r²SCAN+rVV10": 0.25, "rev-vdW-DF2": 0.21, "optB88-vdW": 0.34, "HSE06-D3(BJ)": 0.27, "ωB97M-V": 0.27, "spread": "0.13 eV (52%)"}, "vibrations": "calculated and estimated", "log10_prefactor_per_second_at_250_C": 15.2, "notes_on_the_results": {"doubts": ["An approximate top stands in for its transition state, so its rate is rough.", "Its top has no imaginary vibration among the atoms that were moved, so it's very flat, or needs more of the face to move."]}}, "log10_rate_of_the_fastest_reaction_per_site_per_second": {"r²SCAN+rVV10": [-9.4, -7.8, -6.6], "rev-vdW-DF2": [-9.3, -7.7, -6.5], "optB88-vdW": [-4.5, -3.7, -3.1], "HSE06-D3(BJ)": [-5.5, -4.6, -3.9], "ωB97M-V": [-5.0, -4.2, -3.6], "spread": [4.9, 4.1, 3.5]}, "other_reactions": [{"equation": "O–H* + CCTBA → O–Co₂(CO)₆(C₆H₁₀·H)*", "r²SCAN+rVV10": {"top_eV": 0.35, "reaction_energy_eV": -0.41}, "notes_on_the_results": {"doubts": ["At 250 °C its product mostly falls back."]}}]}}, "co_reactant_on_the_clean_surface": {"Ru(0001)": {"cell": "1.01 nm², 64 atoms before the gas, 3×3 k-points and 510 eV", "doubts": ["Some of these results are doubtful; see the notes after them."], "whole_molecule": {"held_by": "2 bonds between its H and the face's Ru", "shortest_distances_Å": {"its H to the face's Ru": 1.7}, "its_most_stretched_bond": "H–H, by 28%", "bader_charge_of_the_bound_molecule_e": -0.07, "binding_energy_eV": {"r²SCAN+rVV10": -0.68, "rev-vdW-DF2": -0.51, "optB88-vdW": -0.43, "spread": "0.25 eV (37%)"}, "vibrations": "calculated", "desorption": {"log10_prefactor_per_second_at_250_C": 14.7, "log10_rate_constant_per_second": {"r²SCAN+rVV10": [7.1, 8.5, 9.5], "rev-vdW-DF2": [9.1, 10.2, 10.9], "optB88-vdW": [10.1, 11.0, 11.6], "spread": [3.0, 2.5, 2.1]}}}, "fastest_reaction_by_r²SCAN+rVV10_at_250_C": {"equation": "H₂ → H* + H*", "doubts": ["Some of these results are doubtful; see the notes after them."], "sort": "scission of its H–H bond", "lengths_at_its_top_Å": {"H–H, parting": 1.17}, "bader_charge_of_the_gas's_atoms_at_its_end_e": -0.56, "barrier_eV": {"r²SCAN+rVV10": 0.02, "rev-vdW-DF2": 0.03, "optB88-vdW": 0.04, "spread": "0.02 eV"}, "top_eV": {"r²SCAN+rVV10": -0.66, "rev-vdW-DF2": -0.48, "optB88-vdW": -0.38, "spread": "0.28 eV (42%)"}, "reaction_energy_eV": {"r²SCAN+rVV10": -1.38, "rev-vdW-DF2": -1.17, "optB88-vdW": -1.04, "spread": "0.34 eV (25%)"}, "vibrations": "calculated", "notes_on_the_results": {"doubts": ["By r²SCAN+rVV10 at 250 °C its H could return within a second, so its rate holds only if that H is carried off."]}}, "log10_rate_of_the_fastest_reaction_per_site_per_second": {"r²SCAN+rVV10": [6.3, 6.2, 6.2], "rev-vdW-DF2": [6.3, 6.2, 6.2], "optB88-vdW": [6.3, 6.2, 6.2], "spread": [0.0, 0.0, 0.0]}, "notes_on_the_results": {"doubts": ["The bound molecule has a bond far longer than in the gas (H–H, by 28%), so it's only loosely called whole."]}}}, "comparison": {"about": "These are calculated steps on ideal slabs, and no forecast of whether or where a film grows, even where the methods agree. A rule that we built on such steps called 22 of 50 published cases of selective deposition rightly (44%), where always saying “no selectivity” gets 25. What follows comes from the same states as the rates above. The precursor's uptake is how often an empty site gains it for at least a second. Where the bound molecule stays that long, every collision is assumed to count, less any that a calculated saddle before that state turns back. Otherwise it's the collisions times the chance of its likeliest reaction that leaves its central atom there. It has a range where a product can fall back or carry that atom off, or where the whole molecule, if it ignored its neighbours, would fill most sites but leaves within a second, as the further step that uses that state up takes a second or no time. Where r²SCAN+rVV10 has a by-product leave within that second, its calculated exit is the further step, and gives no range.", "log10_of_the_precursor's_uptake_on_Ru(0001)_over_that_on_SiO₂": {"r²SCAN+rVV10": ["12.2 to 13.6", 11.8, 10.6], "rev-vdW-DF2": [13.5, 11.7, 10.5], "optB88-vdW": [8.5, 7.7, 7.2], "spread": [5.1, 4.1, 3.4]}, "at_250_C": "By r²SCAN+rVV10, on Ru(0001) the precursor binds by 7.3 eV and stays, and is assumed to be taken up at every collision, which is an upper limit, as any barrier on its way in is left out. On Ru(0001) its bound state already has a bond far longer than in the gas, and so is partly reacted. On SiO₂ the precursor is taken up by reacting (CCTBA → Co₂(CO)₅(C₆H₁₀)* + CO), at very roughly 10^-8 s⁻¹. On SiO₂ the top is approximate, so the rate is rough. Its calculated uptake is at least tenfold faster on Ru(0001) by all 3 methods."}}